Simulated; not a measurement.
{"formula": "Pr2Zn5Sn", "space_group": "Cmcm", "property": "plasma frequency and Fermi velocity", "method": {"name": "r²SCAN", "program": "Our DFT code and BoltzTraP2 26.3.1", "known_error": "In our tests on 28 metals, its plasma frequencies missed the measured ones by 13% in the median and were mostly too high, most of all in the magnets Fe and FeSn, at 1.7 and 2.6 times the measured."}, "notes": ["BoltzTraP2 interpolated the bands from 770 irreducible k-points. The sums over the Fermi surface are at 300 K, without spin–orbit coupling. The plasma frequency is Drude's, unscreened. All electrons are taken to have one mean free path λ, which isn't calculated. Correlations that make electrons heavier are left out.", "The remaining notes are on the crystal's structure and ground state.", "Pr is calculated as trivalent, with its 4f electrons held in the core, so their moment and levels are left out. Its PAW file is pslibrary's, regenerated with an added f projector that was set by agreement with VASP.", "The ground state's values with spin–orbit coupling are our DFT code's without it, plus the changes that VASP finds in r²SCAN, since our DFT code can't add it with our PAW files that hold 4f electrons in the core."], "values": {"plasma_frequency_eV": 2.93, "rms_fermi_velocity_1e5_m_per_s": 4.03, "resistivity_times_mean_free_path_1e-16_ohm_m2": 26.2, "lowest_plasma_frequency_eV": 1.89, "highest_plasma_frequency_eV": 3.78, "resistivity_times_mean_free_path_along_best_axis_1e-16_ohm_m2": 15.9, "resistivity_times_mean_free_path_along_worst_axis_1e-16_ohm_m2": 59.4}, "structure": {"cell": {"a": 4.463, "b": 16.576, "c": 9.043}, "sites": [["Pr", "4a", 0, 0, 0], ["Pr", "4c", 0, 0.2059, 0.25], ["Zn", "4c", 0, 0.3952, 0.25], ["Zn", "8f", 0, 0.1851, 0.6093], ["Zn", "8f", 0, 0.3434, 0.5145], ["Sn", "4c", 0, 0.5555, 0.25]], "relaxed_in": "r²SCAN", "starting_structure": "a measured one from the Crystallography Open Database"}, "ground_state": {"method": "r²SCAN", "program": "our DFT code", "energy_above_hull_meV_per_atom": 0, "magnetic_order_without_4f_moments": "none"}, "notes_on_the_results": {"notes": ["The plasma frequency is 3.78 eV along a, 2.80 along c and 1.89 along b, with a root mean square of 2.93. On their own k-mesh, these sums have 0.42 states per eV and atom at the Fermi level.", "The resistivity times λ is 15.9 × 10⁻¹⁶ Ω m² along a, 28.7 along c and 59.4 along b, with a harmonic mean of 26.2."]}, "run_times": {"this_property": ["Our DFT code, r²SCAN single point with band energies, 7 runs (16 atoms, 144 k-points): from 12 s (bands at 64 k-points) to 67 s (bands at 770 k-points) on 16 vCPUs (AMD EPYC), summing to 4.7 min.", "BoltzTraP2, band interpolation and Boltzmann transport, 4 runs (16 atoms, 6 bands): from 3 s (64 irreducible k-points) to 7 s (770 irreducible k-points) on 4 vCPUs (AMD EPYC), summing to 19 s.", "Together these used 76 vCPU-minutes."]}}